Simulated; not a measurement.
{"formula": "Eu2PI", "space_group": "R-3m", "property": "surface energy and work function", "of": {"face": "(1 0 -1 4)", "termination": "Eu, with PI at 0.21 Å beneath it as cut"}, "method": {"name": "r²SCAN+rVV10 on a slab", "program": "dft", "known_error": "In our r²SCAN tests on four faces of Fe and Ni, work functions were 0.25 to 1.0 eV too low, and Fe's mean surface energy matched measurement; other magnets' are untested."}, "notes": ["The slab was started in the crystal's magnetic order, and no other was tried at the face.", "The surface stress is rough: in our test on one face of a metal, it went from 0.8 to 1.9 N/m with the mesh and the thickness.", "The moments are sizes, for each element's outermost atoms, however deep those lie. Each is within a sphere whose radius is about 0.4 of its atom's shortest bond, so a change in that bond at the face changes the value by that alone.", "The cut breaks 5.1 Eu–I (3.38 Å) and 5.1 Eu–P (2.93 Å) bonds per nm², for the two new faces together.", "The slab is bare and stoichiometric. A learned potential (PET-OMat) chose its cut and starting positions, from which r²SCAN+rVV10 relaxed it. A reconstruction may have been missed, and no other thickness was tried.", "The values leave out spin–orbit coupling.", "The remaining notes are on the crystal's structure and ground state.", "r²SCAN can make the volume of a compound of divalent Eu 5% too small."], "caution": "The crystal's structure or ground state is in some doubt; see the notes after the results.", "structure": {"cell": {"a": 4.354, "c": 22.654}, "sites": [["Eu", "6c", 0, 0, 0.2666], ["P", "3a", 0, 0, 0], ["I", "3b", 0, 0, 0.5]], "relaxed_in": "r²SCAN+rVV10", "starting_structure": "a measured one from the Crystallography Open Database", "slab": {"atoms": 16, "thickness_A": 12.6, "surface_cell": {"a": 4.35, "b": 9.07, "gamma": 90.0}}}, "values": {"surface_energy_J_per_m2": 0.59, "work_function_eV": 2.6, "tensile_surface_stress_averaged_over_directions_N_per_m": 0.3, "outer_atoms_move_out_from_slab_middle_A": {"Eu": -0.13}, "moment_within_spheres_of_topmost_atoms_μB": {"Eu": 6.85}, "their_moment_within_spheres_in_the_crystal_μB": {"Eu": 6.8}}, "ground_state": {"method": "r²SCAN+rVV10", "program": "dft", "energy_above_hull_meV_per_atom": 0, "magnetic_order": "ferromagnetic", "kind_of_order_is_decided_in_this_method": false}, "notes_on_the_results": {"notes": ["The remaining notes are on the crystal's structure and ground state.", "Its volume ends 6% smaller than in the measured structure from which it began, which is beyond the usual error.", "The magnetic order is undecided, since the lowest states are too close to rank with confidence.", "r²SCAN puts europium's filled 4f states too high, which often closes a gap, and then makes its magnetic order unreliable. In that functional the crystal's electrons nearly fill whole bands, so the real one may well be a semiconductor.", "Spin–orbit coupling takes the ground state's density of states at the Fermi level from 0.41 to 0.97 per eV per atom. So large a change may come from a sharp peak, and is then unreliable.", "r²SCAN+rVV10 can choose the wrong magnetic order in a metal."]}, "run_times": {"this_property": ["The learned potential PET-OMat, first guess at the structure, which DFT may not use (4 atoms): 11 s on 4 vCPUs (AMD EPYC).", "The learned potential PET-OMat, screening and relaxations of candidate slabs, 3 runs (at most 96 atoms): from 32 s (1 face) to 1.8 min (13 faces) on 16 vCPUs (AMD EPYC), summing to 3.0 min.", "r²SCAN+rVV10 relaxation in a fixed cell, 4 runs (spin-polarised, cell with vacuum): from 49 s (16 atoms, 36 k-points, 4 steps) to 2.4 min (24 atoms, 25 k-points, 5 steps) on 16 vCPUs (AMD EPYC), summing to 6.0 min.", "r²SCAN+rVV10 single point, 8 runs (spin-polarised): from 48 s (4 atoms, 1,638 k-points) to 3.0 min (24 atoms, 49 k-points, cell with vacuum) on 16 vCPUs (AMD EPYC), summing to 11 min.", "Together these used 5.3 vCPU-hours.", "These runs were for 4 cuts of its faces together."]}}